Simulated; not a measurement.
{"film": "amorphous SrTiO₃", "guest": "Ta", "charge": "+5", "method": "Plane-wave PAW DFT in our DFT code, at Γ, in fixed periodic cells with one added atom of the guest. Many starts were proposed by a learned potential, and r²SCAN found every structure here, with a cutoff of 330 eV, coarse grids and a held total spin. Energies are single points at those structures, with a free spin and the program's search for lower electronic states, in r²SCAN, r²SCAN+rVV10 and PBEsol at 570 eV, and in HSE06 and DD-PBE0 at 510 eV. (The cutoffs are smooth, and the program's warnings quote their upper ends, 10% higher.) Another method may prefer another site, spin or path than r²SCAN's. DD-PBE0 is PBE0 with 1/ε∞ of exact exchange, here 0.26. A full shell with a wide gap was tested for a magnetic state only in r²SCAN. There is no spin–orbit coupling, and no thermal or zero-point term. A cell's highest filled and lowest empty Kohn–Sham levels are given where they lie at the guest, shifted for its images, which can put them outside the gap.", "cells": "The film is modelled by 6 periodic cells, with no surface, which were chosen from 8 for a low energy and a wide gap. First the learned potential PET-MAD-S 1.6 quenched them from the melt at a median rate of about 60 K/ps, with springs to keep hot anions from pairing. r²SCAN, in an earlier build of our DFT code, then aged each by keeping whichever of over 100 local disturbances lowered it, and r²SCAN+rVV10 relaxed it to zero stress. This record uses 2 of them.", "check_against_measurements": "This film and charge haven't been checked. In the method's main check, which it missed, singly charged ions' barriers in SiO₂ and As₂Se₃ were about a quarter too low. Six looser comparisons were from 56% too low to 31% too high, and four disputed or doubtful measurements were missed by factors of 2 to 9.", "known_errors": "Cells' barriers scatter by a median 21% of their mean. A missed chain leaves a barrier too high, and a missed site too low. Searched twice as hard from another seed, 11 barriers under 2.8 eV moved by a mean of 7% (37% at worst). Higher ones are usually too high: 11 moved by a mean of 12% (39% at worst), mostly downwards. The RPA, at r²SCAN's structures, differed from 113 full shells' barriers by a mean of 4%, and VASP's r²SCAN from 14 barriers by 1%. In cells four times as large, 9 barriers at charge +1 moved by a mean of 1.4%, and 3 other saddles weren't found again. Real films have rarer and deeper traps, and other defects, than a few small cells do.", "film_alone": {"atoms_in_a_cell": {"O": 63, "Sr": 21, "Ti": 21}, "density_g_per_cm3": 4.22, "r²SCAN_permittivity_at_Γ_as_a_median_of_three_cells": {"static": 15.32, "optical": 3.8}, "gap_at_Γ_eV": {"r²SCAN": 3.57, "r²SCAN+rVV10": 3.56, "PBEsol": 3.17, "HSE06": 4.8, "DD-PBE0": 5.67}}, "definitions": "A cell's barrier is the highest top on the lowest chain of hops found that takes the guest from its lowest site to a site at least 10 Å away, and counts from the lowest site. The search, in r²SCAN, pulled the guest from the low sites in many directions, ran elastic bands between some of them, converged the saddles that mattered, and relaxed to both sides of each. The other methods were run only at the first site and r²SCAN's one or two highest tops, so they can miss their own highest. It's that atom's own barrier, with no field and no other defect. The charge is the whole cell's, and the barrier has no correction for its images. The film's strain energy is that of its atoms as they stand, with the guest taken away, over the untouched film. Its lasting change compares the last site with the first, each emptied and relaxed. Two of the film's atoms count as bonded up to 0.33 Å over their covalent radii's sum, unless both are Si, Ge, B or P and they share two or more N, O or C neighbours. A bond is listed as broken or made only if their distance also changes by over 0.5 Å, and a metal's contacts with metals, Si or Ge aren't listed.", "this_charge's_mean_energy_over_the_stablest_at_mid-gap_eV": {"r²SCAN": 0.0, "HSE06": 0.0}, "mean_barrier_eV": {"r²SCAN": 5.9, "r²SCAN+rVV10": 5.9, "PBEsol": 5.53, "HSE06": 6.08, "DD-PBE0": 6.11}, "methods_spread_percent_of_r²SCAN's": 10, "methods_agree_on_the_cells'_order": true, "rates": {"about": "log₁₀ of the rate a second of such a move, from each method's mean barrier, with an assumed prefactor of 10¹³ a second, no field, and the film and the charge unchanged. An error of 0.2 eV is 1.5 powers of ten at 400 °C.", "100 °C": {"r²SCAN": -66.7, "r²SCAN+rVV10": -66.7, "PBEsol": -61.7, "HSE06": -69.1, "DD-PBE0": -69.5, "r²SCAN's_slowest_and_fastest_cells": [-82.7, -50.6]}, "400 °C": {"r²SCAN": -31.2, "r²SCAN+rVV10": -31.2, "PBEsol": -28.4, "HSE06": -32.5, "DD-PBE0": -32.7, "r²SCAN's_slowest_and_fastest_cells": [-40.1, -22.3]}}, "by_cell": {"cell 1": {"search": "636 pulls and 13 bands met 543 sites and 28 converged saddles, in 46,557 force calls, of which the last 8,213 gained little or nothing. It had gone on from a lower site that was found after it first ended.", "barrier_eV": {"r²SCAN": 4.71, "r²SCAN+rVV10": 4.72, "PBEsol": 4.42, "HSE06": 4.84, "DD-PBE0": 4.88, "RPA on r²SCAN's orbitals, at Γ only, with a screening cutoff of 400 eV": 4.83}, "r²SCAN": {"lowest_site": {"film's_bonds_changed": {"broken": {"Sr–O": 46, "Ti–O": 13}, "made": {"Sr–O": 40, "Ti–O": 15}}, "neighbours_Å": "O 1.84, O 1.93, O 1.96, O 2.00, O 2.11, O 2.25", "guest's_Bader_charge_e": 2.96, "cell's_moment_μB": 0, "film's_strain_energy_eV": 12.14, "atoms_within_3.6_Å_of_the_guest_xyz": "O 0.19 1.75 0.52; O -1.27 0.17 -1.45; O -1.24 -0.63 1.38; O 1.60 -0.56 1.05; O 1.42 -0.04 -1.56; O 0.08 -2.19 -0.49; Ti 1.57 -2.02 -1.47; Ti -1.04 0.13 3.15; Sr -1.10 3.04 -1.10; Sr 2.11 1.49 2.25; Sr -2.43 -2.17 -1.26; Ti 0.80 0.32 -3.48"}, "highest_top": {"distance_from_the_lowest_site_Å": 1.7, "film's_bonds_changed_since_then": {"broken": {"Sr–O": 2}, "made": {"Sr–O": 4, "Ti–O": 1}}, "neighbours_Å": "O 1.82, O 1.87, O 1.87, O 1.91", "guest's_Bader_charge_e": 2.76, "cell's_moment_μB": 0, "film's_strain_energy_eV": 15.31, "atoms_within_3.6_Å_of_the_guest_xyz": "O 1.06 1.43 0.36; O -0.64 0.04 -1.75; O 1.27 -1.29 -0.46; O -0.32 -0.70 1.74; O -2.77 -1.51 -0.29; Sr -1.04 -2.42 -1.79; Ti 0.69 0.33 3.14; Sr 0.69 3.13 -1.40"}, "hops": [{"top_eV": 4.71, "top_is": "the highest point of a pull or a band, as no saddle converged", "neighbours_at_the_top_Å": "O 1.82, O 1.87, O 1.87, O 1.91", "next_site_eV": 1.73, "neighbours_there_Å": "O 1.88, O 1.94, O 1.95, O 2.05, O 2.12, O 2.24", "guest_moves_Å": 3.1, "film's_largest_move_Å": 2.1, "lesser_sites_passed": 2}, {"top_eV": 4.08, "top_is": "the highest point of a pull or a band, as no saddle converged", "neighbours_at_the_top_Å": "O 1.87, O 1.90, O 2.01, O 2.03, O 2.17", "next_site_eV": 1.96, "neighbours_there_Å": "O 1.85, O 1.87, O 1.96, O 1.99, O 2.04", "guest_moves_Å": 1.5, "film's_largest_move_Å": 1.5}, {"top_eV": 4.08, "neighbours_at_the_top_Å": "O 1.86, O 1.90, O 2.00, O 2.03, O 2.07, O 2.46", "next_site_eV": 2.23, "neighbours_there_Å": "O 1.90, O 1.90, O 2.03, O 2.04, O 2.06, O 2.21", "guest_moves_Å": 2.1, "film's_largest_move_Å": 2.4, "lesser_sites_passed": 3}, {"top_eV": 3.42, "neighbours_at_the_top_Å": "O 1.86, O 1.90, O 1.95, O 2.05, O 2.06, O 2.48", "next_site_eV": 1.92, "neighbours_there_Å": "O 1.85, O 1.88, O 1.90, O 1.93, O 2.12", "guest_moves_Å": 1.0, "film's_largest_move_Å": 3.0, "lesser_sites_passed": 3}, {"top_eV": 4.37, "top_is": "the highest point of a pull or a band, as no saddle converged", "neighbours_at_the_top_Å": "O 1.88, O 1.93, O 1.94, O 1.95, O 1.95", "next_site_eV": 1.31, "neighbours_there_Å": "O 1.95, O 1.96, O 1.96, O 2.01, O 2.02, O 2.08", "guest_moves_Å": 3.2, "film's_largest_move_Å": 3.6, "lesser_sites_passed": 7}, {"top_eV": 4.36, "top_is": "the highest point of a pull or a band, as no saddle converged", "neighbours_at_the_top_Å": "O 1.83, O 1.84, O 1.88, O 1.91", "next_site_eV": 2.48, "neighbours_there_Å": "O 1.86, O 1.88, O 1.94, O 1.94, O 2.13", "guest_moves_Å": 2.7, "film's_largest_move_Å": 1.7, "lesser_sites_passed": 1}], "film's_bonds_changed_at_the_end": {"broken": {"Ti–O": 14, "Sr–O": 40}, "made": {"Sr–O": 46, "Ti–O": 15}}, "lasting_change_in_the_film_eV": 0.22}}, "cell 2": {"search": "349 pulls and 9 bands met 322 sites and 10 converged saddles, in 24,519 force calls, of which the last 9,999 gained little or nothing.", "barrier_eV": {"r²SCAN": 7.09, "r²SCAN+rVV10": 7.07, "PBEsol": 6.65, "HSE06": 7.31, "DD-PBE0": 7.35}, "r²SCAN": {"lowest_site": {"film's_bonds_changed": {"broken": {"Sr–O": 50, "Ti–O": 25}, "made": {"Sr–O": 49, "Ti–O": 23}}, "neighbours_Å": "O 1.85, O 1.89, O 1.98, O 2.01, O 2.14, O 2.26", "guest's_Bader_charge_e": 2.96, "cell's_moment_μB": 0, "film's_strain_energy_eV": 14.37, "atoms_within_3.6_Å_of_the_guest_xyz": "O 0.89 -1.62 -0.11; O 0.66 0.80 -1.58; O 1.41 0.81 1.14; O -1.68 -0.68 -0.87; O -1.51 1.26 0.84; O -0.49 -0.68 2.11; Ti 0.61 0.51 2.95; O -1.80 1.97 -1.63; Ti -3.12 0.33 0.07; Ti -1.26 0.47 -2.87; Sr 3.27 -0.79 0.10; Ti -1.66 3.02 0.13; Sr 0.82 -2.74 2.16; Sr -0.28 -3.10 -1.80"}, "highest_top": {"distance_from_the_lowest_site_Å": 3.8, "film's_bonds_changed_since_then": {"broken": {"Sr–O": 6, "Ti–O": 2}, "made": {"Ti–O": 1, "Sr–O": 5}}, "neighbours_Å": "O 1.79, O 1.82, O 1.90, O 1.91", "guest's_Bader_charge_e": 2.69, "cell's_moment_μB": 0, "film's_strain_energy_eV": 16.64, "atoms_within_3.6_Å_of_the_guest_xyz": "O 0.38 -0.58 1.65; O -0.12 1.73 0.57; O 1.26 0.08 -1.41; O -1.90 -0.09 -0.20; Ti -2.40 1.91 0.28; O 0.73 -2.96 0.61; Sr 0.80 2.66 -1.49; Sr 2.82 -1.44 0.09; Sr -1.64 0.59 -2.74; Sr -1.70 -2.02 1.88; O -1.64 2.85 -1.13; O 3.17 1.03 1.30"}, "hops": [{"top_eV": 7.09, "top_is": "the highest point of a pull or a band, as no saddle converged", "neighbours_at_the_top_Å": "O 1.79, O 1.82, O 1.90, O 1.91", "next_site_eV": 3.01, "neighbours_there_Å": "O 1.89, O 1.94, O 1.96, O 2.01, O 2.07, O 2.08", "guest_moves_Å": 4.3, "film's_largest_move_Å": 2.4, "lesser_sites_passed": 1}, {"top_eV": 5.59, "top_is": "the highest point of a pull or a band, as no saddle converged", "neighbours_at_the_top_Å": "O 1.90, O 1.94, O 1.96, O 2.03, O 2.05, O 2.10", "next_site_eV": 2.64, "neighbours_there_Å": "O 1.91, O 1.96, O 1.97, O 2.00, O 2.04, O 2.09", "guest_moves_Å": 0.4, "film's_largest_move_Å": 3.4, "lesser_sites_passed": 1}, {"top_eV": 6.89, "top_is": "the highest point of a pull or a band, as no saddle converged", "neighbours_at_the_top_Å": "O 1.88, O 1.92, O 1.94, O 1.95, O 1.97", "next_site_eV": 3.08, "neighbours_there_Å": "O 1.93, O 1.94, O 1.95, O 1.96, O 2.13, O 2.20", "guest_moves_Å": 2.1, "film's_largest_move_Å": 2.7}, {"top_eV": 5.63, "neighbours_at_the_top_Å": "O 1.85, O 1.87, O 1.90, O 1.95, O 2.32, O 2.49", "next_site_eV": 4.35, "neighbours_there_Å": "O 1.86, O 1.96, O 1.97, O 1.97, O 2.09, O 2.09", "guest_moves_Å": 3.8, "film's_largest_move_Å": 2.6, "lesser_sites_passed": 1}, {"top_eV": 6.93, "top_is": "the highest point of a pull or a band, as no saddle converged", "neighbours_at_the_top_Å": "O 1.84, O 1.89, O 1.95, O 2.08, O 2.29, O 2.52", "next_site_eV": 4.13, "neighbours_there_Å": "O 1.82, O 1.89, O 1.91, O 2.05, O 2.06", "guest_moves_Å": 1.7, "film's_largest_move_Å": 2.8}, {"top_eV": 5.58, "top_is": "the highest point of a pull or a band, as no saddle converged", "neighbours_at_the_top_Å": "O 1.86, O 1.87, O 2.01, O 2.08, O 2.12, O 2.28", "next_site_eV": 4.75, "neighbours_there_Å": "O 1.82, O 1.87, O 1.91, O 1.93, O 2.25, O 2.70", "guest_moves_Å": 2.1, "film's_largest_move_Å": 1.5, "lesser_sites_passed": 1}], "film's_bonds_changed_at_the_end": {"broken": {"Sr–O": 45, "Ti–O": 14}, "made": {"Sr–O": 42, "Ti–O": 15}}, "lasting_change_in_the_film_eV": 1.19}}}, "doubts": ["Some of these results are doubtful; see the notes after them."], "notes_on_the_results": {"doubts": ["The highest top in cell 1 is the highest point of a pull or a band, as no saddle converged, so it's rough, and more often too high than too low.", "The highest top in cell 2 is the highest point of a pull or a band, as no saddle converged, so it's rough, and more often too high than too low."]}, "run_times": ["further relaxations at one charge, in r²SCAN at the searches' cutoff, in our DFT code, 2 runs (106 atoms): 102 to 103 s each on one H100.", "a stretch of the search for hops, in r²SCAN at the searches' cutoff, in our DFT code, 8 runs (106 atoms): 364 to 3,015 s each on one H100.", "searches for saddles and their ends with a learned potential, and not DFT, 6 runs (106 atoms): 322 to 1,015 s each on one shared H100.", "relaxations of the film with the guest taken out, in r²SCAN at the searches' cutoff, in our DFT code, 3 runs (105 atoms): 471 to 1,058 s each on 4 vCPUs (AMD EPYC 9755).", "single points in r²SCAN, with the search for lower states, in our DFT code, 9 runs (105 to 106 atoms): 178 to 1,870 s each on 8 vCPUs (AMD EPYC 9755).", "single points in r²SCAN, then r²SCAN+rVV10, then PBEsol, with the search for lower states, in our DFT code, 5 runs (106 atoms): 175 to 226 s each on 8 vCPUs (AMD EPYC 9755).", "single points in HSE06, then DD-PBE0, with the search for lower states, in our DFT code, 5 runs (106 atoms): 17 to 21 s each on one H100.", "single point with r²SCAN, then the RPA, in our DFT code, 2 runs (106 atoms): 58 s each on one H100."]}